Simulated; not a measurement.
{"formula": "Cu2Au4Al3", "space_group": "C2/c", "property": "electric field gradients and quadrupole couplings", "method": {"name": "r²SCAN", "program": "dft", "known_error": "These runs use's own PAW data, which differ from the ground state's."}, "notes": ["The gradients are for atoms at rest. Vzz is the tensor's principal value of largest size. A coupling is the size of eQVzz/h, for the isotope's tabulated quadrupole moment Q (Stone, IAEA, INDC(NDS)-0833, 2021). A site's number counts its element's sites in the structure's order.", "Spin–orbit coupling is left out, which can move the gradients at and beside Au. In our tests it moved some heavy elements' by next to nothing, and Bi's in Bi₂Se₃ by over half."], "caution": "Some of these results are doubtful; see the notes after them.", "structure": {"cell": {"a": 13.796, "b": 9.14, "c": 4.576, "beta": 103.2}, "sites": [["Cu", "8f", 0.2077, 0.1359, 0.384], ["Au", "8f", 0.0918, 0.3913, 0.4627], ["Au", "8f", 0.1069, 0.1193, 0.8193], ["Al", "4e", 0, 0.1399, 0.25], ["Al", "8f", 0.194, 0.3722, 0.0424]], "relaxed_in": "r²SCAN", "starting_structure": "a calculated one from the Alexandria database"}, "values": {"sites": {"Cu": {"Vzz_1e21_V_per_m2": -2.36, "asymmetry": 0.39, "isotope": "63Cu", "quadrupole_coupling_size_MHz": 12.6, "highest_NQR_line_MHz": 6.44}, "Au1": {"Vzz_1e21_V_per_m2": -15.0, "asymmetry": 0.83, "Vzz_axis": "towards a neighbouring Au", "isotope": "197Au", "quadrupole_coupling_size_MHz": 198, "highest_NQR_line_MHz": 110}, "Au2": {"Vzz_1e21_V_per_m2": -13.0, "asymmetry": 0.63, "Vzz_axis": "at 36° to its shortest bond (to Cu)", "isotope": "197Au", "quadrupole_coupling_size_MHz": 171, "highest_NQR_line_MHz": 91.2}, "Al1": {"Vzz_1e21_V_per_m2": -0.86, "asymmetry": 0.62, "isotope": "27Al", "quadrupole_coupling_size_MHz": 3.04, "highest_NQR_line_MHz": 0.856}, "Al2": {"Vzz_1e21_V_per_m2": -0.72, "asymmetry": 0.89, "isotope": "27Al", "quadrupole_coupling_size_MHz": 2.55, "highest_NQR_line_MHz": 0.688}}}, "ground_state": {"method": "r²SCAN", "program": "dft", "energy_above_hull_meV_per_atom": 50, "magnetic_order": "none"}, "notes_on_the_results": {"notes": ["By Löwdin's projections in the DFT code, Au1's d orbitals hold 9.64 electrons, and dxy + dx²−y² − (dxz + dyz)/2 − dz² is +0.02, with z along the axis of Vzz; Au2's d orbitals hold 9.62 electrons, and dxy + dx²−y² − (dxz + dyz)/2 − dz² is +0.03, with z along the axis of Vzz. These counts move charge from anions to cations, so they compare only between sites with like neighbours, and to about 0.03 electron. A positive imbalance makes Vzz more positive, but uneven p orbitals, which aren't counted, often outweigh it.", "The gradient at Au1 and Au2 is less sure than the known error says. Those of linear gold(I) were 11 to 38% too small, and those of square-planar gold(III) up to 1.9 mm/s off, most of all where the measured one is near zero.", "At Cu, Al1 and Al2, a coarser mesh of k-points may change the gradient by up to a quarter, or by 0.04 × 10²¹ V/m² where it is small.", "Where the asymmetry is near 1, Vzz's sign and axis say little."]}, "run_times": {"this_property": ["r²SCAN single point with electric field gradients (18 atoms, 704 k-points): 50 s on 16 vCPUs (Intel Xeon).", "r²SCAN single point with electric field gradients on a coarser k-mesh as a check (18 atoms, 324 k-points): 76 s on 4 vCPUs (Intel Xeon).", "r²SCAN single point (18 atoms, 324 k-points): 23 s on 16 vCPUs (AMD EPYC).", "Together these used 25 vCPU-minutes."]}}